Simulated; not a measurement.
{"fragment": "cyclo[CCH2CHCHCCHCHCH]", "formula": "C8H7", "face": "Rh(100)", "about": "Part of a network of reactions for the thermal atomic layer deposition of Rh on itself. The slab was cut from the crystal at rev-vdW-DF2's lattice (a = 3.811 Å), and is 7.6 Å thick, with its lowest 60% of atoms held. In rev-vdW-DF2 its surface energy is 14% above that of the lowest face that was tried, (111). In rev-vdW-DF2's tests of this slab with Cl, CO and an adatom, a finer k-mesh than the energies' moved an energy of adsorption by up to 0.01 eV (0.6%), a wider cell (where the site was the same) by 0.007 eV (0.4%), and more held layers by 0.02 eV (1.1%), where the percentages are of those energies' mean size.", "method": "Plane-wave PAW DFT. rev-vdW-DF2 made the structures and vibrations, from starts that learned potentials proposed, and r²SCAN+rVV10, optB88-vdW and RPBE are single points on those structures. optB88-vdW is close kin to rev-vdW-DF2, so their agreement shows little, and RPBE has no dispersion, so it binds large fragments too weakly. A star marks what is adsorbed. Each fragment is alone in its cell on a clean face, where a film that grows is crowded and rough. Energies are electronic, with no zero-point energy unless they say so. The slab is Rh80, with its lowest 48 atoms held, in a cell of 1.16 nm² by 25 Å, with a dipole correction. Its k-mesh is 2×2 shifted for structures and 3×3 for energies, which are extrapolated from a Gaussian smearing of 0.2 eV. Each energy had a search for lower electronic states. rev-vdW-DF2's also tested for a magnet, and the other methods have spin only where it found one. Free molecules and solids were relaxed in rev-vdW-DF2 too, in cells and meshes of their own, and each method has one cutoff for them and the slab. Atoms count as bonded within 1.22 times the sum of their covalent radii plus 0.1 Å, and hollows of different stacking aren't told apart. Wavenumbers are with the slab held still, so by the reduced mass the stretch of a bond to one of its atoms is too low, by up to about half where that atom is much the lighter.", "search": "The learned potential PET-MAD relaxed 112 starts, which were made by docking it at random sites. It then tried 96 changes to the lowest. Another learned potential relaxed 144 more starts. DFT relaxed 2 of the proposed structures.", "known_errors": ["Against 9 binding energies of H, O and small molecules on Ru, Rh and Ir, derived from measurements, the mean absolute error was 0.33 eV (29% of the mean size) in rev-vdW-DF2, 0.49 (43%) in r²SCAN+rVV10, 0.33 (29%) in optB88-vdW and 0.29 (25%) in RPBE. In rev-vdW-DF2, all of them were too strong. RPBE's error is mostly that of NH₃ and two alkanes, which it binds too weakly or not at all. In rev-vdW-DF2, 7 differences between them of over 0.2 eV (0.61 on average) were 25% off, and 100% had the right sign. So rev-vdW-DF2 missed our pass mark (0.2 eV and 25%, with differences under 50% off and 85% right in sign). Trends between faces are barely tested. No measured case had a halogen, a precursor or a large ligand, or was on Mo or a compound.", "A random 75 early fragments were searched again, about three times as hard and from another seed. In rev-vdW-DF2 that found a state over 0.1 eV lower (3% of a mean formation energy) in 6 of them, by at most 0.8 eV. The larger ones among them had had about 50 to 65 starts on PET-MAD, where later ones have 112."], "first_starts_that_became_something_else_on_PET-MAD": {"cyclo[CCCH2CHCHCCHCH]* + H*": 7, "[CH]1[CH][C]2[CH][CH][CH2][C]2[CH]1*": 5, "[C]1[CH][CH][CH2][C]2[CH][CH]2[CH]1*": 4, "cyclo[CCH2CHCHCCHCCH]* + H*": 3, "others": 12}, "formation_energy_eV": {"reaction": "8 CH4(g) → cyclo[CCH2CHCHCCHCHCH]* + 12.5 H2(g)", "rev-vdW-DF2": 6.94, "r²SCAN+rVV10": 7.68, "optB88-vdW": 7.12, "RPBE": 10.07, "range": "3.13 eV, 39% of their mean size (0.74 eV without RPBE)", "signs": "agree"}, "in_rev-vdW-DF2": {"bonded": "C to 2 Rh (×2); C to 1 Rh (×5)", "bonds_to_the_slab_Å": {"C1–Rh(s)": [1.99, 2.04], "C2–Rh(s)": [2.3], "C4–Rh(s)": [2.2], "C6–Rh(s)": [2.18], "C8–Rh(s)": [2.03, 2.04], "C12–Rh(s)": [2.16], "C14–Rh(s)": [2.21]}, "own_bonds_Å": {"C1–C2": 1.44, "C2–C4": 1.48, "C4–C6": 1.46, "C6–C8": 1.49, "C8–C9": 1.53, "C9–C12": 1.53, "C1–C14": 1.46, "C12–C14": 1.44}, "bader_charge_e": -0.47, "bader_charges_e": {"C1": -0.2, "C2": -0.07, "C4": -0.08, "C6": -0.1, "C8": -0.19, "C9": 0.04, "C12": -0.07, "C14": -0.1}, "work_function_eV": {"clean": 5.37, "with_it": 4.39}, "d_band_centre_of_the_bonded_atoms_when_clean_eV": -1.69, "largest_move_of_a_slab_atom_Å": 0.21, "wavenumbers_cm-1": "152 164 179 223 290 322 362 394 398 417 468 483 524 598 683 705 733 745 748 828 858 870 898 901 942 1001 1034 1089 1107 1146 1170 1223 1237 1278 1318 1335 1371 1388 2860 2916 2923 2955 2998 3034 3041", "poses_and_their_eV_above_it_on_the_structures_mesh": [["C to 2 Rh (×2); C to 1 Rh (×5)", 0.0], ["C to 2 Rh (×4); C to 1 Rh", 0.27]], "structure_Å": "C1 0.00 0.00 1.46; C2 -0.37 -1.25 2.05; H3 -1.16 -1.29 2.82; C4 0.63 -2.34 2.10; H5 0.36 -3.20 2.72; C6 2.05 -2.06 1.93; H7 2.74 -2.73 2.48; C8 2.54 -0.70 1.56; C9 2.58 0.45 2.57; H10 3.62 0.82 2.65; H11 2.31 0.08 3.58; C12 1.66 1.63 2.25; H13 1.85 2.53 2.84; C14 0.29 1.36 1.91; H15 -0.51 1.99 2.34; Rh(s) -1.41 -0.50 0.14; Rh(s) 1.32 -0.42 -0.04; Rh(s) 1.32 -3.11 0.17; Rh(s) 3.95 -0.52 0.10; Rh(s) 1.37 2.24 0.20"}, "run_times": ["a search for a fragment's poses with the learned potential PET-MAD (95 atoms): 1,078 s on 16 vCPUs (Intel Xeon).", "relaxations with a learned potential, and not DFT (95 atoms): 24 s on one shared H100.", "rev-vdW-DF2 relaxation of a slab, 3 runs (80 to 95 atoms): 67 to 150 s each on 16 vCPUs (AMD EPYC, Intel Xeon).", "rev-vdW-DF2 single point on a slab, with a search for lower electronic states, 3 runs (80 to 95 atoms): 36 to 1,213 s each on 16 vCPUs (AMD EPYC, Intel Xeon).", "r²SCAN+rVV10 single point on a slab, with a search for lower electronic states, 2 runs (80 to 95 atoms): 157 to 234 s each on 16 vCPUs (AMD EPYC).", "optB88-vdW single point on a slab, with a search for lower electronic states, 2 runs (80 to 95 atoms): 83 to 129 s each on 16 vCPUs (AMD EPYC, Intel Xeon).", "RPBE single point on a slab, with a search for lower electronic states, 2 runs (80 to 95 atoms): 153 to 155 s each on 16 vCPUs (Intel Xeon).", "rev-vdW-DF2 force constants of an adsorbate by finite differences in the DFT code, 3 runs (95 atoms): 562 to 866 s each on 16 vCPUs (AMD EPYC, Intel Xeon)."]}